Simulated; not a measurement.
{"formula": "ZrMn2Pt9", "space_group": "P4/mmm", "property": "electric field gradients and quadrupole couplings", "method": {"name": "r²SCAN", "program": "dft", "known_error": "These runs use the DFT code's usual PAW data, as the ground state did."}, "notes": ["The gradients are for atoms at rest. Vzz is the tensor's principal value of largest size. A coupling is the size of eQVzz/h, for the isotope's tabulated quadrupole moment Q (Stone, IAEA, INDC(NDS)-0833, 2021). A site's number counts its element's sites in the structure's order.", "Spin–orbit coupling is left out, which can move the gradients at and beside Pt. In our tests it moved some heavy elements' by next to nothing, and Bi's in Bi₂Se₃ by over half.", "The gradients are those of the magnetic state, whose order, uneven filling of the orbitals or slight distortion can give a site a gradient or an asymmetry that the structure's symmetry forbids. Where it makes a site's atoms differ, the largest is given. An NQR line leaves out the hyperfine field of that order, which would split it.", "The remaining notes are on the crystal's structure and ground state.", "r²SCAN can give a metal moments that are too large, or that the real one lacks, and can choose the wrong order."], "caution": "Some of these results are doubtful; see the notes after them.", "structure": {"cell": {"a": 3.954, "c": 11.832}, "sites": [["Zr", "1a", 0, 0, 0], ["Mn", "2g", 0, 0, 0.339], ["Pt", "1c", 0.5, 0.5, 0], ["Pt", "2e", 0, 0.5, 0.5], ["Pt", "2h", 0.5, 0.5, 0.3354], ["Pt", "4i", 0, 0.5, 0.171]], "relaxed_in": "r²SCAN", "starting_structure": "a guess, made by putting other elements into another crystal's structure, and relaxing or resizing it with learned potentials"}, "values": {"sites": {"Zr": {"Vzz_1e21_V_per_m2": -0.8, "asymmetry": 0.0, "isotope": "91Zr", "quadrupole_coupling_size_MHz": 3.4, "highest_NQR_line_MHz": 1.02}, "Mn": {"Vzz_1e21_V_per_m2": 0.03}, "Pt1": {"Vzz_1e21_V_per_m2": -12.1, "asymmetry": 0.0, "Vzz_axis": "along c"}, "Pt2": {"Vzz_1e21_V_per_m2": -3.25, "asymmetry": 0.3, "Vzz_axis": "at right angles to c"}, "Pt3": {"Vzz_1e21_V_per_m2": -1.84, "asymmetry": 0.0, "Vzz_axis": "along c"}, "Pt4": {"Vzz_1e21_V_per_m2": -5.49, "asymmetry": 0.02, "Vzz_axis": "at right angles to c"}}}, "ground_state": {"method": "r²SCAN", "program": "dft", "energy_above_hull_meV_per_atom": 8, "magnetic_order": "ferromagnetic"}, "notes_on_the_results": {"notes": ["At Pt2, a coarser mesh of k-points changes the gradient by 5%.", "At Pt3, a coarser mesh of k-points changes the gradient by 14%.", "By Löwdin's projections in the DFT code, Pt1's d orbitals hold 8.96 electrons, and dxy + dx²−y² − (dxz + dyz)/2 − dz² is 0.00, with z along the axis of Vzz; Pt2's d orbitals hold 9.02 electrons, and dxy + dx²−y² − (dxz + dyz)/2 − dz² is +0.09, with z along the axis of Vzz; Pt4's d orbitals hold 8.99 electrons, and dxy + dx²−y² − (dxz + dyz)/2 − dz² is +0.05, with z along the axis of Vzz. These counts move charge from anions to cations, so they compare only between sites with like neighbours, and to about 0.03 electron. A positive imbalance makes Vzz more positive, but uneven p orbitals, which aren't counted, often outweigh it.", "The gradient at Pt1, Pt2, Pt3 and Pt4 is what is left of large parts that cancel.", "At Zr and Mn, a coarser mesh of k-points may change the gradient by up to a quarter, or by 0.04 × 10²¹ V/m² where it is small.", "We haven't compared a gradient at Pt1, Pt2, Pt3 and Pt4 with measurement, so the known error doesn't cover it.", "At Mn the asymmetry comes out as 0.00, and 55Mn's coupling and highest NQR line as 0.242 and 0.073 MHz. Only Vzz is given as a value, and it shows only that the gradient is near zero, since in a metal so small a one may be mostly the k-mesh's noise."]}, "run_times": {"this_property": ["r²SCAN single point with electric field gradients (12 atoms, 1,014 k-points, spin-polarised): 45 s on 16 vCPUs (Intel Xeon).", "r²SCAN single point with electric field gradients on a coarser k-mesh as a check (12 atoms, 486 k-points, spin-polarised): 3.7 min on 4 vCPUs (Intel Xeon).", "r²SCAN single point (12 atoms, 648 k-points, spin-polarised): 40 s on 16 vCPUs (AMD EPYC).", "Together these used 37 vCPU-minutes."]}}